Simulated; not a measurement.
{"formula": "Sc2Ru3Ir", "space_group": "P6_3/mmc", "property": "Mössbauer parameters", "of": {"nucleus": "193Ir"}, "method": {"name": "r²SCAN", "program": "dft", "known_error": "These runs use's own PAW data, which differ from the ground state's."}, "notes": ["Spin–orbit coupling is left out, which can move the gradients at and beside Ir. In our tests it moved some heavy elements' by next to nothing, and Bi's in Bi₂Se₃ by over half."], "values": {"sites": {"Ir": {"isomer_shift_mm_per_s": 1.33, "quadrupole_splitting_mm_per_s": -2.47, "Vzz_1e21_V_per_m2": -16.0, "asymmetry": 0, "Vzz_axis": "along c"}}}, "structure": {"cell": {"a": 5.077, "c": 8.711}, "sites": [["Sc", "4f", "1/3", "2/3", 0.0709], ["Ru", "6h", 0.828, 0.656, 0.25], ["Ir", "2a", 0, 0, 0]], "relaxed_in": "r²SCAN", "starting_structure": "a guess, made by putting other elements into a known structure and scaling its cell"}, "ground_state": {"method": "r²SCAN", "program": "dft", "energy_above_hull_meV_per_atom": 51, "magnetic_order": "none"}, "notes_on_the_results": {"notes": ["The parameters are for atoms at rest. Velocities are for the γ ray of 73 keV. The splitting has the sign of eQVzz, for the ground level's tabulated quadrupole moment Q of +751 mb (Stone, IAEA, INDC(NDS)-0833, 2021).", "By Löwdin's projections in the DFT code, Ir's d orbitals hold 7.96 electrons, and dxy + dx²−y² − (dxz + dyz)/2 − dz² is +0.17, with z along the axis of Vzz. These counts move charge from anions to cations, so they compare only between sites with like neighbours, and to about 0.03 electron. A positive imbalance makes Vzz more positive, but uneven p orbitals, which aren't counted, often outweigh it.", "The isomer shift is against Ir metal, from the density at the nucleus by a straight line that is fitted to the measured shifts of 7 sites. So few sites make the known error itself unsure, and five of them are complex ions, which we calculated in salts of our own choice."]}, "run_times": {"this_property": ["r²SCAN single point with electric field gradients (12 atoms, 1,352 k-points): 67 s on 4 vCPUs (Intel Xeon).", "r²SCAN single point with electric field gradients on a coarser k-mesh as a check (12 atoms, 600 k-points): 41 s on 4 vCPUs (Intel Xeon).", "r²SCAN single point (12 atoms, 600 k-points): 17 s on 4 vCPUs (AMD EPYC).", "Together these used 8.3 vCPU-minutes."]}}